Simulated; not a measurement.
{"film": "amorphous In–Ga–Zn oxide (In:Ga:Zn = 5:1:3)", "defect": "one H in an oxygen vacancy", "method": "Plane-wave PAW DFT in VASP 6.6.1, with the potentials In_d, Ga_d_GW, Zn, O and H, at 450 eV, in a periodic amorphous cell of about 72 metal atoms, made self-consistent at the one k-point (¼, ¼, ¼). Each run begins with a rough one in PBEsol, which in a charged cell gives a BRMIX warning, as it starts from neutral atoms. Every run is a single point at a structure that r²SCAN relaxed in our DFT code, in a cell that a learned potential had quenched. A defect's structure is a minimum from a search about one site. It needn't be the lowest there, nor its charge the stable one. The cell has one defect for about 100 O, and a uniform background cancels any charge. Its O are matched to the perfect film's by the least movement, which also names any vacant site, and a distance from the defect is from the nearest of that site and its H. r²SCAN and LAK are meta-GGAs, and HSE06 is a screened hybrid. A hyperfine coupling, as ESR or ENDOR sees it, is between the cell's one unpaired electron and a nucleus, with the atoms at rest, scalar relativity and no spin–orbit coupling. It has an isotropic (Fermi contact) part and a dipolar one, and its principal values include both. The core's polarisation is included for O, and left out for the metals. The nuclear g-factors are 5.586 for ¹H, −0.758 for ¹⁷O, 1.231 for ¹¹⁵In, 1.344 for ⁶⁹Ga and 0.350 for ⁶⁷Zn, from PySCF's table. An atom's spin is that within its own sphere, so the atoms' spins add up to less than one, and H's small sphere holds only about 37% of a neutral H atom's. The spread is the share of the atoms over which the spin lies, by the participation ratio of their spins' sizes. The pattern's standard deviation is that in field of all the ESR lines together, resolved splittings included, from the couplings of all the cell's In, Ga and H, taken as those isotopes, over all directions, at a g of 2 and in a much greater field. It isn't one line's width, and where one nucleus gives most of it, ESR may see separate lines. In, Ga and Zn count as bonded to O within 2.65, 2.35 and 2.5 Å, and to H within 2.45, 2.2 and 2.25, and H to O within 1.3.", "film's_making": "The film is modelled by 6 cubic, periodic and stoichiometric cells of 168 atoms, with no surface and no hydrogen of their own. A learned potential cooled each from a melt, at 10 K/ps from 1,900 to 700 K, at no pressure. 2 more of this film's cells were dropped for beginning to crystallise. r²SCAN relaxed the cells to zero pressure, though a cube keeps a shear stress of about 1 GPa, and aged them: it put a vacancy (neutral, and +2) or a proton at each O, or a hydride beside each metal atom, relaxed, undid that and relaxed again, and kept any form that was over 0.04 eV lower with no O–O or metal–metal bond. A wider search can still find lower ones. A sputtered or ALD film isn't made so, and its structure may differ.", "known_errors": "Such a form is almost never the stable one, and many sites have none. Of about 2,100, 99% lay over the mean of the two neighbouring charges in HSE06, and a neutral H atom by 1.7 to 3.2 eV. In eight small radicals in r²SCAN, each element's largest principal values were on average within 3% of those of PySCF with all electrons. In another, whose spin lies in a p orbital of O, r²SCAN's isotropic part there was 50% too large, and HSE06's 4%. At a Zn with spin in its d shell, the core's term that is left out can exceed the isotropic coupling. In six defects' cells in r²SCAN, four k-points moved the largest isotropic coupling by at most 3%, though in three the gap closed, so a larger cell, which wasn't tried, might not hold the electron so. LAK's and HSE06's values are at r²SCAN's structure, and would differ at their own. No second code has repeated a film.", "lab_check": "Against the largest principal values at ten nuclei, of interstitial Zn in ZnSe, H in CaF₂, muonium in MgO and the radicals ZnH, GaO and InO, HSE06's median miss was 5%, with eight within 30%, which passes our bars of 15% and three quarters. r²SCAN's was 5%, and LAK's 6%. But the only Ga and In among them, in GaO and InO, were 46 and 68% too small in HSE06, 30 and 44% in r²SCAN, and 10 and 12% in LAK. We found no measured coupling of a vacancy, or in a film.", "series": "Hyperfine couplings: single H atoms in oxygen vacancies in amorphous In–Ga–Zn oxide (In:Ga:Zn = 5:1:3)", "cell": {"name": "cell 4, site 101", "atoms_with_no_defect": "In40 Ga8 Zn24 O96", "side_Å": 13.02, "film's_density_g/cm³": 6.31}, "charge": "0", "hydrogen_is": "H on metal", "metals_about_the_vacant_site_in_the_perfect_film": "In2GaZn", "atoms_within_4_Å_of_the_defect_or_described_below,_by_their_numbers_in_this_cell,_xyz_in_Å": "the vacant site: -0.52 -1.62 1.63; H 167: 0.00 0.00 0.00; In 13: 1.34 -1.24 -0.16; In 29: -1.09 1.39 -0.72; In 4: -2.42 -1.06 2.08; In 1: -0.25 -3.40 2.58; O 95: -2.07 0.90 1.11; O 127: 0.69 -2.08 4.04; O 145: 2.02 -0.51 1.83; Zn 62: 1.75 1.42 1.64; O 78: -3.03 -2.15 0.47; O 132: 2.64 0.13 -1.06; O 136: -2.22 -0.12 -1.81; O 151: 0.12 1.18 -2.62; O 123: 0.42 -2.94 -0.82; O 85: 1.53 2.55 0.11; O 84: -2.70 -2.94 3.29; O 148: -1.14 -4.53 0.94; O 144: -1.91 -0.37 4.11; In 28: 0.13 0.11 4.38; O 131: 1.62 -4.24 1.80; Ga 45: 1.93 0.69 -2.74; Zn 59: -1.28 2.39 2.21; Ga 43: -2.71 -3.93 0.15; Zn 56: -1.05 -0.33 -3.34; O 116: 0.34 1.78 3.05; O 141: -1.09 3.42 0.47; O 77: 1.87 -1.22 -2.98; Zn 65: -2.40 -2.07 5.05; In 31: 2.82 -1.52 3.74; Zn 63: -3.70 -1.03 -0.97; In 2: 0.93 -4.90 -0.12; Zn 68: -4.54 -3.44 3.37", "about_this_form": ["This form is a minimum in r²SCAN, but not in HSE06. Relaxing it in HSE06 in our DFT code led to another structure, with a move of 0.6 Å. All values here, HSE06's included, are at r²SCAN's structure.", "A wider search in r²SCAN has since found a lower form at this site and charge.", "In r²SCAN this form's highest filled level lies over the conduction edge or within 0.3 eV of it, so in a larger cell the band may take its electrons."], "electrons": "one more than O²⁻, OH⁻, H⁻ and H₂ need", "spin's_spread": {"r²SCAN": 0.077, "LAK": 0.066, "HSE06": 0.055}, "atom_with_the_most_spin_in_its_sphere": {"r²SCAN": "In 1", "LAK": "In 1", "HSE06": "In 1"}, "nuclei,_which_are_any_H_and_the_atoms_with_the_most_spin_or_contact_density": [{"nucleus": "¹H of atom 167", "neighbours_(and_how_many_O_each_metal_has)": "In at 1.84 Å (4 O), In at 1.91 Å (5 O); nearest O at 2.52 and 2.77 Å", "spin_in_s,_p_and_d": {"r²SCAN": "0.008 0.000 0.000", "LAK": "0.008 0.000 0.000", "HSE06": "0.006 0.000 0.000"}, "isotropic_coupling_MHz": {"r²SCAN": 31.3, "LAK": 29.6, "HSE06": 24.2}, "principal_values_MHz": {"r²SCAN": [29.9, 30.2, 33.7], "LAK": [28.2, 28.5, 32.2], "HSE06": [22.6, 22.9, 27.2]}}, {"nucleus": "¹¹⁵In of atom 1", "neighbours": "O at 2.13, 2.18, 2.19, 2.20 and 2.60 Å; nearest metal Zn at 3.06 Å", "from_the_defect_Å": 2.04, "in_the_perfect_film": "O at 2.07, 2.11, 2.19, 2.22, 2.23 and 2.50 Å; nearest metal Zn at 3.04 Å", "moved_from_there_Å": 0.06, "spin_in_s,_p_and_d": {"r²SCAN": "0.090 0.043 0.006", "LAK": "0.098 0.050 0.005", "HSE06": "0.110 0.045 0.008"}, "isotropic_coupling_MHz": {"r²SCAN": 2819, "LAK": 2840, "HSE06": 3136}, "principal_values_MHz": {"r²SCAN": [2772, 2773, 2913], "LAK": [2783, 2787, 2949], "HSE06": [3082, 3085, 3242]}}, {"nucleus": "¹¹⁵In of atom 4", "neighbours": "O at 2.03, 2.12, 2.20, 2.22 and 2.25 Å; nearest metal Zn at 3.14 Å", "from_the_defect_Å": 2.03, "in_the_perfect_film": "O at 2.06, 2.12, 2.13, 2.24, 2.26 and 2.29 Å; nearest metal Zn at 3.20 Å", "moved_from_there_Å": 0.14, "spin_in_s,_p_and_d": {"r²SCAN": "0.031 0.025 0.009", "LAK": "0.032 0.028 0.009", "HSE06": "0.036 0.027 0.010"}, "isotropic_coupling_MHz": {"r²SCAN": 933, "LAK": 914, "HSE06": 1007}, "principal_values_MHz": {"r²SCAN": [899, 903, 997], "LAK": [875, 878, 989], "HSE06": [970, 972, 1079]}}, {"nucleus": "¹⁷O of atom 127", "neighbours_(and_how_many_O_each_metal_has)": "Zn at 1.98 Å (4 O), In at 2.18 Å (5 O), In at 2.23 Å (6 O), In at 2.29 Å (5 O)", "from_the_defect_Å": 2.73, "in_the_perfect_film": "Zn at 1.95 Å (4 O), In at 2.19 Å (6 O), In at 2.20 Å (6 O), In at 2.29 Å (5 O)", "moved_from_there_Å": 0.1, "spin_in_s,_p_and_d": {"r²SCAN": "0.011 0.050 0.000", "LAK": "0.011 0.056 0.000", "HSE06": "0.013 0.050 0.000"}, "isotropic_coupling_MHz": {"r²SCAN": -102, "LAK": -102, "HSE06": -113}, "principal_values_MHz": {"r²SCAN": [-93, -93, -122], "LAK": [-93, -93, -122], "HSE06": [-102, -103, -134]}}, {"nucleus": "¹⁷O of atom 148", "neighbours_(and_how_many_O_each_metal_has)": "Ga at 1.86 Å (4 O), Zn at 1.97 Å (4 O), In at 2.19 Å (5 O), In at 2.35 Å (6 O)", "from_the_defect_Å": 3.06, "in_the_perfect_film": "Ga at 1.86 Å (4 O), Zn at 1.96 Å (4 O), In at 2.22 Å (6 O), In at 2.41 Å (6 O)", "moved_from_there_Å": 0.07, "spin_in_s,_p_and_d": {"r²SCAN": "0.005 0.039 0.000", "LAK": "0.005 0.041 0.000", "HSE06": "0.005 0.040 0.000"}, "isotropic_coupling_MHz": {"r²SCAN": -41.0, "LAK": -42.5, "HSE06": -44.0}, "principal_values_MHz": {"r²SCAN": [-33.4, -33.4, -56.3], "LAK": [-34.8, -35.0, -57.7], "HSE06": [-35.8, -35.8, -60.3]}}, {"nucleus": "⁶⁷Zn of atom 68", "neighbours": "O at 1.91, 1.98, 1.99 and 2.32 Å; nearest metal Ga at 2.91 Å", "from_the_defect_Å": 4.74, "in_the_perfect_film": "O at 1.91, 1.98, 2.00 and 2.31 Å; nearest metal Ga at 2.92 Å", "moved_from_there_Å": 0.04, "spin_in_s,_p_and_d": {"r²SCAN": "0.009 0.004 -0.001", "LAK": "0.009 0.004 -0.001", "HSE06": "0.008 0.004 0.000"}, "isotropic_coupling_MHz": {"r²SCAN": 40.6, "LAK": 38.1, "HSE06": 37.7}, "principal_values_MHz": {"r²SCAN": [40.0, 40.0, 41.7], "LAK": [37.5, 37.5, 39.3], "HSE06": [37.1, 37.1, 39.0]}}, {"nucleus": "¹¹⁵In of atom 28", "neighbours": "O at 2.07, 2.10, 2.12, 2.15 and 2.29 Å; nearest metal In at 3.21 Å", "from_the_defect_Å": 3.31, "in_the_perfect_film": "O at 2.11, 2.12, 2.13, 2.15 and 2.29 Å; nearest metal In at 3.18 Å", "moved_from_there_Å": 0.15, "spin_in_s,_p_and_d": {"r²SCAN": "0.006 0.001 0.000", "LAK": "0.005 0.000 0.000", "HSE06": "0.006 0.001 0.000"}, "isotropic_coupling_MHz": {"r²SCAN": 176, "LAK": 132, "HSE06": 163}, "principal_values_MHz": {"r²SCAN": [174, 175, 179], "LAK": [130, 131, 134], "HSE06": [161, 162, 167]}}], "ESR_pattern's_standard_deviation_mT": {"whole": {"r²SCAN": 306.0, "LAK": 306.9, "HSE06": 338.9}, "without_the_nucleus_that_adds_most": {"r²SCAN": 99.6, "LAK": 96.1, "HSE06": 105.9}}, "run_times": ["r²SCAN single point with spin, and hyperfine couplings, in VASP (168 atoms): 2,680 s on 16 vCPUs (AMD EPYC).", "LAK single point with spin, and hyperfine couplings, in VASP (168 atoms): 2,716 s on 16 vCPUs (AMD EPYC).", "HSE06 single point with spin, and hyperfine couplings, in VASP (168 atoms): 4,136 s on 32 vCPUs (Intel Xeon)."]}